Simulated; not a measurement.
{"material": "amorphous La₀.₉Si₀.₁O₁.₅₅ on GaN", "family": "amorphous insulators on GaN and silicon carbide", "design": {"channel": "GaN", "host": "La", "guest": "Si", "share": 0.1, "nitrogen": 0}, "what": "one cell of amorphous La₀.₉Si₀.₁O₁.₅₅", "formula": "La34O59Si4", "method": "Quenched from the melt with the learned potential PET-MAD, which also gave the vibrations, and relaxed with its cell in r²SCAN (our DFT code). The gap with vibrations is from one snapshot, so its difference from the gap at rest is noisy. A gap is at Γ. It passes over one filled level for every 20 anions, and up to as many empty ones that are spread over fewer than ten atoms. The optical permittivity is from r²SCAN in VASP.", "check_against_measurements": {"summary": "Barriers for holes were compared with 18 photoemission values from three groups, mostly of simple oxides on GaN. A change of insulator within one group's values was 0.63 eV off, against 1.03 eV for predicting no change, but among the metal oxides alone it was hardly better than predicting no change. Barriers for electrons failed the same check (1.6 eV off, no better than no change), and oxynitrides, the interface's own dipole and the other properties are unchecked.", "properties": {"barrier for holes": {"bar": "missed, with an error in a change of 0.63 eV, where 0.5 was allowed and predicting no change gives 1.03", "least_change_taken_as_resolved": "0.65 eV"}}, "failed": {"barrier for electrons": "an error in a change of 1.63 eV, against a bar of 0.50 and 1.60 for predicting no change"}}, "known_limit": "Against 12 measured cases on GaN and SiC, ten of this method's conduction edges were within about 0.8 eV, as often high as low. MgO's was about 3 eV too low, and that of an oxide of Al and Ti 1.5 eV too high. So a change in the barrier for electrons between insulators was no better than predicting none.", "caveats": ["By our own rule, a cell is partly crystallised if its cations' strongest Bragg peak is over half a perfect crystal's. Glassy ones have 0.15 to 0.4 of it, and some lie between.", "The hybrid's gaps of these glasses can miss those of real films by about 2 eV either way. Silica's is 9.9 eV against a measured 8.9 (Afanas'ev and Stesmans, 2000), and MgO's barriers on GaN are 2.3 eV for holes and 0.1 for electrons, against a measured 1.2 and 2.8 (Supardan and colleagues, 2019)."], "quench_ps": 14.1, "partly_crystallised": false, "density_g_cm3": 5.866, "optical_permittivity_zz": 3.959, "gap_ev": {"r2scan": 3.863, "hse06": 4.859, "dielectric_dependent_pbe0": 5.617, "dielectric_dependent_pbe0_with_vibrations": 5.399}, "cations": {"La": {"anions_around": 6.5, "median_bond_angstrom": 2.471}, "Si": {"anions_around": 4.0, "median_bond_angstrom": 1.635}}, "largest_force_left_ev_angstrom": 0.062, "structure_from_learned_potential": {"lattice_angstrom": [[11.684, 0.0, 0.0], [0.0, 11.684, 0.0], [0.0, 0.0, 11.684]], "sites_fractional": [["La", 0.4136, 0.381, 0.8539], ["O", 0.3863, 0.1307, 0.4833], ["La", 0.2866, 0.1695, 0.662], ["O", 0.7458, 0.5819, 0.9074], ["O", 0.9338, 0.9973, 0.7275], ["O", 0.2651, 0.9866, 0.1078], ["La", 0.749, 0.9752, 0.6137], ["La", 0.3606, 0.4202, 0.2091], ["La", 0.925, 0.1095, 0.2749], ["La", 0.6104, 0.5918, 0.6346], ["La", 0.2967, 0.1228, 0.3018], ["La", 0.6029, 0.6484, 0.3208], ["La", 0.7982, 0.3877, 0.8658], ["O", 0.8699, 0.9971, 0.0968], ["O", 0.1023, 0.7349, 0.8641], ["O", 0.5774, 0.817, 0.9219], ["Si", 0.7471, 0.2466, 0.5636], ["O", 0.6022, 0.9121, 0.4946], ["La", 0.8284, 0.587, 0.1058], ["O", 0.9781, 0.2829, 0.8826], ["O", 0.5144, 0.9319, 0.1652], ["O", 0.3207, 0.923, 0.3681], ["O", 0.9587, 0.6421, 0.2638], ["O", 0.7237, 0.2067, 0.96], ["La", 0.1142, 0.3547, 0.4173], ["O", 0.7466, 0.6378, 0.4602], ["La", 0.8975, 0.098, 0.92], ["Si", 0.6434, 0.877, 0.8168], ["O", 0.4611, 0.7127, 0.6013], ["La", 0.4196, 0.907, 0.577], ["O", 0.1254, 0.284, 0.6106], ["O", 0.8179, 0.3924, 0.0669], ["O", 0.9585, 0.3398, 0.2856], ["O", 0.2551, 0.5101, 0.8577], ["O", 0.4025, 0.6339, 0.2819], ["La", 0.4043, 0.9365, 0.9475], ["O", 0.2376, 0.2686, 0.8323], ["O", 0.0915, 0.0057, 0.9179], ["O", 0.1598, 0.0209, 0.6012], ["Si", 0.0293, 0.5991, 0.5963], ["La", 0.1002, 0.4058, 0.7762], ["O", 0.6119, 0.3614, 0.8246], ["O", 0.0122, 0.9117, 0.2855], ["O", 0.1575, 0.683, 0.3766], ["La", 0.5431, 0.6166, 0.9758], ["O", 0.3176, 0.8952, 0.7784], ["O", 0.4246, 0.1328, 0.9113], ["La", 0.8727, 0.791, 0.3938], ["O", 0.7852, 0.1944, 0.6885], ["O", 0.1637, 0.5683, 0.6303], ["La", 0.1095, 0.8975, 0.7512], ["O", 0.8839, 0.7676, 0.0213], ["O", 0.7161, 0.791, 0.735], ["O", 0.5556, 0.9552, 0.7399], ["O", 0.3057, 0.4039, 0.4095], ["O", 0.0255, 0.1605, 0.1004], ["O", 0.6949, 0.479, 0.2588], ["La", 0.8264, 0.4506, 0.4057], ["O", 0.8624, 0.2526, 0.4837], ["O", 0.6536, 0.1551, 0.5148], ["O", 0.9961, 0.527, 0.9653], ["O", 0.515, 0.5229, 0.479], ["La", 0.711, 0.8824, 0.0898], ["O", 0.3576, 0.7283, 0.9973], ["La", 0.8945, 0.6956, 0.8357], ["La", 0.9918, 0.1304, 0.589], ["La", 0.4937, 0.3138, 0.4793], ["O", 0.6945, 0.3753, 0.5596], ["La", 0.351, 0.8151, 0.2004], ["La", 0.5987, 0.0243, 0.3344], ["O", 0.6537, 0.6846, 0.1272], ["La", 0.2076, 0.1525, 0.9973], ["O", 0.4401, 0.2874, 0.6724], ["La", 0.1723, 0.6146, 0.0006], ["O", 0.8887, 0.9849, 0.4769], ["La", 0.3243, 0.6068, 0.4723], ["O", 0.4768, 0.5736, 0.7885], ["O", 0.9504, 0.5462, 0.7038], ["La", 0.5981, 0.1642, 0.8156], ["O", 0.1448, 0.5165, 0.2094], ["O", 0.1139, 0.1503, 0.3838], ["O", 0.2354, 0.2797, 0.155], ["O", 0.1468, 0.7347, 0.1645], ["O", 0.9983, 0.7356, 0.5833], ["O", 0.4858, 0.4325, 0.0518], ["La", 0.1398, 0.885, 0.4461], ["O", 0.4717, 0.2579, 0.2735], ["O", 0.0002, 0.518, 0.4856], ["O", 0.7246, 0.8553, 0.2899], ["La", 0.3119, 0.6846, 0.7527], ["La", 0.6552, 0.298, 0.1391], ["La", 0.0189, 0.3559, 0.1018], ["O", 0.7251, 0.1488, 0.2501], ["Si", 0.099, 0.6402, 0.2593], ["O", 0.2526, 0.7878, 0.5766], ["O", 0.7263, 0.9742, 0.8725], ["La", 0.0407, 0.8955, 0.0885]]}, "structure_after_r2scan": {"lattice_angstrom": [[12.259, -0.213, -0.207], [-0.213, 11.419, 0.12], [-0.207, 0.12, 11.696]], "sites_fractional": [["La", 0.4262, 0.3733, 0.8553], ["O", 0.3723, 0.122, 0.4932], ["La", 0.2784, 0.1584, 0.6719], ["O", 0.7695, 0.6005, 0.9024], ["O", 0.9566, 0.9648, 0.7853], ["O", 0.3301, 0.0306, 0.1574], ["La", 0.7046, 0.9189, 0.5337], ["La", 0.3705, 0.4212, 0.213], ["La", 0.9151, 0.0628, 0.3227], ["La", 0.6177, 0.5974, 0.6201], ["La", 0.2593, 0.13, 0.3244], ["La", 0.6105, 0.7106, 0.3029], ["La", 0.8282, 0.4033, 0.8726], ["O", 0.9098, 0.0303, 0.127], ["O", 0.0586, 0.75, 0.9136], ["O", 0.5246, 0.7845, 0.8526], ["Si", 0.7324, 0.1968, 0.5317], ["O", 0.5275, 0.887, 0.3961], ["La", 0.8373, 0.6077, 0.1063], ["O", 0.9411, 0.2542, 0.7788], ["O", 0.5242, 0.8991, 0.1419], ["O", 0.2801, 0.9159, 0.3873], ["O", 0.9985, 0.6545, 0.2262], ["O", 0.7603, 0.1977, 0.9344], ["La", 0.105, 0.3746, 0.4579], ["O", 0.7134, 0.7209, 0.4917], ["La", 0.9306, 0.1035, 0.9307], ["Si", 0.6129, 0.8737, 0.791], ["O", 0.4691, 0.7117, 0.5858], ["La", 0.4113, 0.9157, 0.5445], ["O", 0.1195, 0.2633, 0.6229], ["O", 0.7949, 0.4095, 0.0821], ["O", 0.9649, 0.3714, 0.3095], ["O", 0.2674, 0.5234, 0.8561], ["O", 0.4107, 0.6403, 0.2843], ["La", 0.4413, 0.9533, 0.9603], ["O", 0.2566, 0.2724, 0.8348], ["O", 0.1114, 0.9995, 0.9823], ["O", 0.1381, 0.0094, 0.6291], ["Si", 0.9888, 0.5778, 0.614], ["La", 0.1006, 0.3799, 0.7964], ["O", 0.634, 0.3777, 0.8727], ["O", 0.0187, 0.8928, 0.316], ["O", 0.1649, 0.6543, 0.3866], ["La", 0.5921, 0.5944, 0.9537], ["O", 0.3046, 0.0302, 0.835], ["O", 0.5008, 0.1635, 0.9517], ["La", 0.8863, 0.7378, 0.3962], ["O", 0.7543, 0.1163, 0.646], ["O", 0.1065, 0.5146, 0.6208], ["La", 0.1529, 0.9015, 0.8125], ["O", 0.8647, 0.8061, 0.019], ["O", 0.7054, 0.8044, 0.7264], ["O", 0.5536, 0.96, 0.6951], ["O", 0.3003, 0.3944, 0.4274], ["O", 0.0686, 0.2404, 0.9826], ["O", 0.7718, 0.5919, 0.2981], ["La", 0.8088, 0.4145, 0.3809], ["O", 0.8471, 0.2105, 0.4651], ["O", 0.6372, 0.1244, 0.4571], ["O", 0.0201, 0.4849, 0.9754], ["O", 0.5251, 0.507, 0.4711], ["La", 0.7264, 0.9209, 0.0987], ["O", 0.3027, 0.7851, 0.929], ["La", 0.8873, 0.7513, 0.8191], ["La", 0.9679, 0.1093, 0.6314], ["La", 0.4889, 0.3002, 0.4917], ["O", 0.6891, 0.3281, 0.5497], ["La", 0.3514, 0.8354, 0.2285], ["La", 0.5384, 0.066, 0.2784], ["O", 0.6615, 0.6958, 0.1096], ["La", 0.2375, 0.1517, 0.0036], ["O", 0.4623, 0.2608, 0.6915], ["La", 0.1758, 0.6219, 0.9904], ["O", 0.8865, 0.9502, 0.5008], ["La", 0.3504, 0.595, 0.4641], ["O", 0.496, 0.5495, 0.7708], ["O", 0.9224, 0.5467, 0.7298], ["La", 0.6217, 0.1648, 0.7936], ["O", 0.1725, 0.5199, 0.1984], ["O", 0.0881, 0.1623, 0.3771], ["O", 0.2325, 0.2808, 0.1683], ["O", 0.185, 0.7435, 0.17], ["O", 0.9942, 0.7209, 0.5967], ["O", 0.4832, 0.439, 0.0539], ["La", 0.1233, 0.8586, 0.4954], ["O", 0.4685, 0.2629, 0.2866], ["O", 0.9243, 0.5271, 0.498], ["O", 0.7602, 0.8646, 0.2935], ["La", 0.3586, 0.6851, 0.7648], ["La", 0.6402, 0.279, 0.0669], ["La", 0.0469, 0.3593, 0.1337], ["O", 0.6852, 0.1143, 0.1855], ["Si", 0.1291, 0.6404, 0.2535], ["O", 0.2639, 0.8008, 0.6273], ["O", 0.6523, 0.9614, 0.8941], ["La", 0.0283, 0.8698, 0.1109]]}, "run_times": ["r²SCAN and HSE06 on the channel's crystal in our DFT code (4 atoms): 11 s on 16 vCPUs (Intel Xeon).", "melt, quench and vibrations of the glass with PET-MAD, 6 runs (97 atoms): 786 to 857 s each on 4 vCPUs (Intel Xeon).", "r²SCAN relaxation of the glass in our DFT code, 6 runs (97 atoms): 129 to 767 s each on 16 vCPUs (AMD EPYC, Intel Xeon).", "levels of the glass in our DFT code, once with HSE06 and twice with dielectric-dependent PBE0, 6 runs (97 atoms): 252 to 488 s each on 16 vCPUs (AMD EPYC, Intel Xeon).", "melt and quench of the insulator on the channel with PET-MAD, 10 runs (274 atoms): 619 to 1,466 s each on 16 vCPUs (AMD EPYC, Intel Xeon).", "r²SCAN relaxation of the stack in our DFT code, 10 runs (364 atoms): 584 to 950 s each on 16 vCPUs (AMD EPYC, Intel Xeon)."]}